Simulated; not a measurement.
{"formula": "YAuSb", "space_group": "P3m1", "property": "plasma frequency and Fermi velocity", "method": {"name": "r²SCAN+rVV10", "program": "The DFT code and BoltzTraP2 26.3.1", "known_error": "In our tests on 28 metals, its plasma frequencies missed the measured ones by 13% in the median and were mostly too high, most of all in the magnets Fe and FeSn, at 1.7 and 2.6 times the measured."}, "notes": ["BoltzTraP2 interpolated the bands from 376 irreducible k-points. The sums over the Fermi surface are at 300 K, without spin–orbit coupling. The plasma frequency is Drude's, unscreened. All electrons are taken to have one mean free path λ, which isn't calculated. Correlations that make electrons heavier are left out."], "caution": "The crystal's structure or ground state is in some doubt; see the notes after the results.", "values": {"plasma_frequency_eV": 4.2, "rms_fermi_velocity_1e5_m_per_s": 6.08, "resistivity_times_mean_free_path_1e-16_ohm_m2": 18.1, "lowest_plasma_frequency_eV": 4.03, "highest_plasma_frequency_eV": 4.53, "resistivity_times_mean_free_path_along_best_axis_1e-16_ohm_m2": 14.2, "resistivity_times_mean_free_path_along_worst_axis_1e-16_ohm_m2": 21.0}, "structure": {"cell": {"a": 4.471, "c": 4.225}, "sites": [["Y", "1a", 0, 0, 0], ["Au", "1b", "1/3", "2/3", 0.3566], ["Sb", "1c", "2/3", "1/3", 0.5526]], "relaxed_in": "r²SCAN+rVV10", "starting_structure": "a calculated one from the Alexandria database"}, "ground_state": {"method": "r²SCAN+rVV10", "program": "dft", "energy_above_hull_meV_per_atom": 101, "magnetic_order": "none"}, "notes_on_the_results": {"notes": ["The plasma frequency is 4.03 eV in the ab plane and 4.53 along c, with a root mean square of 4.20. On their own k-mesh, these sums have 0.44 states per eV and atom at the Fermi level.", "The resistivity times λ is 21.0 × 10⁻¹⁶ Ω m² in the ab plane and 14.2 along c, with a harmonic mean of 18.1.", "The remaining notes are on the crystal's structure and ground state.", "Another structure of this formula, one built by analogy in space group P6_3/mmc, lies 84 meV per atom below the crystal."]}, "run_times": {"this_property": ["r²SCAN+rVV10 single point with band energies, 3 runs (3 atoms, 675 k-points): from 13 s (bands at 126 k-points) to 52 s (bands at 320 k-points) on 4 vCPUs (Intel Xeon), summing to 1.8 min.", "BoltzTraP2, band interpolation and Boltzmann transport, 2 runs (3 atoms, 3 bands): 5 s (126 irreducible k-points) and 6 s (376 irreducible k-points) on 4 vCPUs (AMD EPYC).", "Together these used 7.7 vCPU-minutes."]}}